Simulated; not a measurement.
{"formula": "SrZn2AsN", "space_group": "Cmcm", "property": "effective masses", "method": {"name": "r²SCAN without spin–orbit coupling or phonons, as the bare bands' conductivity masses, averaged over each edge's carriers at 300 K", "program": "The DFT code and BoltzTraP2 26.3.1"}, "notes": ["A carrier's mass is the harmonic mean over directions.", "The distance to the next band is the least at one k-point, among the states within 0.1 eV of the edge.", "Coordinates of k are in the reciprocal axes of the conventional cell."], "caution": "Some of these results are doubtful; see the notes after them.", "structure": {"cell": {"a": 3.914, "b": 12.278, "c": 7.298}, "sites": [["Sr", "4c", 0, 0.4609, 0.25], ["Zn", "8f", 0, 0.1503, 0.0591], ["As", "4c", 0, 0.7319, 0.25], ["N", "4a", 0, 0, 0]], "relaxed_in": "r²SCAN", "starting_structure": "a calculated one from the Alexandria database"}, "values": {"electron_mass_mₑ": 0.2, "electron_masses_by_direction_mₑ": {"along c": 0.11, "along a": 0.23, "along b": 0.83}, "electron_density_of_states_mass_mₑ": 1.0, "effective_density_of_conduction_states_at_300_K_per_cm3": 2.6e+19, "conduction_bottom_at": "near k = (0.49, 0, 0.47)", "distance_to_the_next_conduction_band_eV": 0.0, "hole_mass_mₑ": 0.2, "hole_masses_by_direction_mₑ": {"along a": 0.08, "along c": 0.54, "along b": 3.0}, "hole_density_of_states_mass_mₑ": 0.51, "effective_density_of_valence_states_at_300_K_per_cm3": 9.2e+18, "valence_top_at": "Γ", "distance_to_the_next_valence_band_eV": 0.14}, "ground_state": {"method": "r²SCAN", "program": "dft", "energy_above_hull_meV_per_atom": 48, "magnetic_order": "none"}, "notes_on_the_results": {"notes": ["The gap of these bands, 0.29 eV, is well under HSE06's with spin–orbit coupling, 0.66, so a light band's mass is probably too light.", "The remaining notes are on the crystal's structure and ground state.", "In r²SCAN, a gap as narrow as this crystal's is often half the real one, or less."], "on_the_method": {"known_error": "These bands' gap is far from HSE06's, which our tests don't cover, and a light band's mass can then be off by a factor of two or more."}}, "run_times": {"this_property": ["r²SCAN single point with band energies (10 atoms, 144 k-points, bands at 66 k-points): 17 s on 4 vCPUs (AMD EPYC).", "r²SCAN single point with band energies, 5 runs (10 atoms, 144 k-points): from 9 s (bands at 240 k-points) to 14 s (bands at 320 k-points) on 16 vCPUs (AMD EPYC), summing to 58 s.", "BoltzTraP2, band interpolation and Boltzmann transport (10 atoms, 4 bands, 777 irreducible k-points): 28 s on 4 vCPUs (AMD EPYC).", "Together these used 18 vCPU-minutes."]}}